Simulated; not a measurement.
{"step": "Hf(NH)I3* → Hf(HI)NI2*", "face": "HfN(100)", "about": "Part of a network of reactions for the thermal atomic layer deposition of HfN on itself. The slab was cut from the crystal at rev-vdW-DF2's lattice (a = 4.529 Å), and is 6.9 Å thick, with its lowest 50% of atoms held and Hf and N outermost. In rev-vdW-DF2 it had the lowest surface energy of 6 endings with the film's own formula, of 6 low-index faces that aren't polar, each in its smallest cell. In rev-vdW-DF2's tests of this slab with Cl, CO and an adatom, a finer k-mesh than the energies' moved an energy of adsorption by up to 0.02 eV (1.1%), a wider cell (where the site was the same) by 0.01 eV (0.6%), and more held layers by 0.07 eV (3.0%), where the percentages are of those energies' mean size. Its low work function can bring the program's warning of density in the vacuum, but 7.5 Å more vacuum moved the energies of NH₃, NH₂ and Br by at most 0.001 eV (0.1% of their binding). Vibrations are taken on a rigid slab, so by the reduced mass the stretch of a bond to one of its N, other than H's, can be a quarter or more too low.", "method": "Plane-wave PAW DFT in our DFT code. rev-vdW-DF2 made the structures and vibrations, from starts that learned potentials proposed, and r²SCAN+rVV10, optB88-vdW and RPBE are single points on those structures. optB88-vdW is close kin to rev-vdW-DF2, so their agreement shows little, and RPBE has no dispersion, so it binds large fragments too weakly. A star marks what is adsorbed. Each fragment is alone in its cell on a clean face, where a film that grows is crowded and rough. Energies are electronic, with no zero-point energy unless they say so. The slab is Hf40N40, with its lowest 40 atoms held, in a cell of 1.03 nm² by 25 Å, with a dipole correction. Its k-mesh is 2×2 shifted for structures and 3×3 for energies, which are extrapolated from a Gaussian smearing of 0.2 eV. Each energy had a search for lower electronic states. rev-vdW-DF2's also tested for a magnet, and the other methods have spin only where it found one. Wavenumbers are with the slab held still, so by the reduced mass the stretch of a bond to one of its atoms is too low, by up to about half where that atom is much the lighter. Reactants and products are each at their lowest found, and apart, from runs that aren't among those timed here. Atoms count as bonded within 1.22 times the sum of their covalent radii plus 0.1 Å, and hollows of different stacking aren't told apart.", "search": "The learned potential PET-MAD began 36 scans and 80 guesses with the bonds half made, and refined the lowest, which it also tried at 24 other places. Another learned potential climbed from 32 copies of the lowest tops. DFT tried 1 of the lowest paths, and a lower one may exist. Moves between sites and conformers are taken to be faster than the step. One calculator jumped between all these structures, which is the likely cause of any warning on its trajectory's energy.", "known_errors": ["Against 15 barriers of small molecules on Ru, Rh, Ir and NiAl, derived from measurements (three are those of functionals that match molecular beams, one of them RPBE), the mean absolute error was 0.41 eV (46% of the mean size) in rev-vdW-DF2, 0.50 (55%) in r²SCAN+rVV10, 0.35 (39%) in optB88-vdW and 0.16 (18%) in RPBE. On average rev-vdW-DF2 put the 7 from the gas 0.56 eV (77%) too low, the 5 splittings on the surface 0.29 eV (31%) too low and the 3 recombinations 0.28 eV (22%) too high. In rev-vdW-DF2, 29 differences between them of over 0.2 eV (0.87 on average) were 58% off, and 86% had the right sign. So rev-vdW-DF2 missed our pass mark (0.2 eV and 25%, with differences under 50% off and 85% right in sign). RPBE met it. Trends between faces are barely tested. No measured case had a halogen, a precursor or a large ligand, or was on Mo or a silicide.", "In all 26 whole reactions that were checked against tabulated enthalpies (of metal halides, carbonyls and RuO₄), all four methods put the way from the gaseous precursor to the film too far uphill, by a mean 1.6 to 1.9 eV a molecule (47% to 57% of the mean size). Their spread doesn't show this error, and how it's shared among the steps is unknown.", "A random 162 steps were searched again on PET-MAD alone, about three times as hard and from another seed. In rev-vdW-DF2 its top was over 0.1 eV lower (about 14% of a typical barrier) in 24, and that much higher in 11. Only 10 of the lower ones were converged saddles that lead to the products, and those were at most 0.5 eV lower.", "As a test of the program alone, VASP made r²SCAN+rVV10 single points on the same structures for 1099 steps of smaller fragments without spin. Its barriers differed from our DFT code's by a mean 0.004 eV (0.6% of their mean size), and by at most 0.03."], "outcome": "The top is a saddle that was converged on DFT's forces, with a negative curvature along its mode. DFT relaxations from its two sides gave the structures before and after it. Those could stop at 0.05 eV/Å, so either may be a shelf and no true minimum.", "top_above_the_reactants_eV": {"rev-vdW-DF2": 3.25, "r²SCAN+rVV10": 3.52, "optB88-vdW": 3.26, "RPBE": 2.9, "range": "0.62 eV, 19% of their mean size (0.27 eV without RPBE)"}, "reaction_energy_eV": {"rev-vdW-DF2": 3.03, "r²SCAN+rVV10": 3.26, "optB88-vdW": 3.04, "RPBE": 3.04, "range": "0.23 eV, 7% of their mean size (0.23 eV without RPBE)", "signs": "agree"}, "rates": {"about": "By transition-state theory, at kT/h over the highest in free energy of the top and the two sides, with no tunnelling, diffusion or count of equivalent paths. Where two fragments meet, a constant is per site, and is to be multiplied by both coverages. The adsorbate's atoms vibrate harmonically on a rigid slab, with imaginary modes and those under 50 cm⁻¹ raised to that, which understates the entropy of what is loosely bound.", "°C": [200, 300, 400], "forward": {"rev-vdW-DF2_zero_point_change_to_the_top_eV": -0.11, "rev-vdW-DF2_prefactor_over_the_top_at_300_°C_per_s": "3.5e+13", "log10_rate_constant_per_s": {"rev-vdW-DF2": [-19.9, -14.0, -9.9], "r²SCAN+rVV10": [-22.8, -16.4, -11.9], "optB88-vdW": [-20.1, -14.2, -10.0], "RPBE": [-17.8, -12.3, -8.3], "range": [5.0, 4.1, 3.6], "range_without_RPBE": [2.9, 2.4, 2.0]}}, "backward": {"rev-vdW-DF2_zero_point_change_to_the_top_eV": 0.0, "rev-vdW-DF2_prefactor_over_the_top_at_300_°C_per_s": "1.3e+13", "log10_rate_constant_per_s": {"rev-vdW-DF2": [10.7, 11.2, 11.5], "r²SCAN+rVV10": [10.3, 10.8, 11.2], "optB88-vdW": [10.7, 11.2, 11.5], "RPBE": [13.0, 13.1, 13.1], "range": [2.7, 2.3, 1.9], "range_without_RPBE": [0.4, 0.4, 0.3]}}}, "in_rev-vdW-DF2": {"apart": {"Hf(NH)I3*": "Hf to 4 Hf and 1 N; I to 1 Hf (×3); N to 1 Hf", "Hf(HI)NI2*": "Hf to 4 Hf and 1 N; I to 1 Hf (×3); N to 1 Hf"}, "along_the_path": {"before": {"eV_against_the_top_on_the_structures_mesh": -3.28, "parting_N5–H6_Å": 1.02, "forming_I3–H6_Å": 5.63, "bonded": "Hf to 4 Hf and 1 N; I to 1 Hf (×3); N to 1 Hf"}, "top": {"eV_against_the_top_on_the_structures_mesh": 0.0, "parting_N5–H6_Å": 3.06, "forming_I3–H6_Å": 1.63, "bonded": "Hf to 4 Hf and 1 N; I to 1 Hf (×2); N to 1 Hf"}, "after": {"eV_against_the_top_on_the_structures_mesh": -0.08, "parting_N5–H6_Å": 4.67, "forming_I3–H6_Å": 1.64, "bonded": "Hf to 4 Hf and 1 N; I to 1 Hf (×2); N to 1 Hf"}}, "at_the_top": {"bonds_to_the_slab_Å": {"Hf1–N(s)": [2.19], "Hf1–Hf(s)": [3.01, 3.31, 3.32, 3.48], "I2–Hf(s)": [3.02], "I4–Hf(s)": [3.01], "N5–Hf(s)": [2.01]}, "own_bonds_Å": {"Hf1–I2": 2.88, "Hf1–I3": 3.37, "Hf1–I4": 2.88, "Hf1–N5": 1.87, "I3–H6": 1.63}, "bader_charge_e": -0.87, "bader_charges_e": {"Hf1": 1.73, "I2": -0.63, "I3": 0.06, "I4": -0.63, "N5": -1.38, "H6": -0.02}, "work_function_eV": {"clean": 2.87, "with_it": 3.29}, "d_band_centre_of_the_bonded_atoms_when_clean_eV": 1.44, "largest_move_of_a_slab_atom_Å": 0.32, "wavenumbers_cm-1": "138i 20 30 32 35 46 53 86 92 98 110 155 156 221 240 582 758 2214", "structure_Å": "Hf1 0.00 0.00 2.29; I2 -2.24 1.70 2.91; I3 -0.30 -0.54 5.61; I4 2.71 -0.77 2.91; N5 -0.82 -1.67 2.17; H6 -0.11 -2.09 5.12; Hf(s) 2.19 -0.85 -0.05; Hf(s) -0.95 -1.92 0.18; Hf(s) 1.14 2.26 -0.10; Hf(s) -1.98 1.23 -0.05; N(s) 0.10 0.17 0.11"}}, "notes": ["In RPBE the top lies below the reactants or the products, so the barrier is only the rise to the higher of those."], "run_times": ["a search for a fragment's poses with the learned potential PET-MAD (86 atoms): 517 s on 16 vCPUs (AMD EPYC).", "a search for a step's saddles with the learned potential PET-MAD (86 atoms): 1,518 s on 16 vCPUs (Intel Xeon).", "rev-vdW-DF2 search for a saddle and its ends in our DFT code, with the learned potential PET-MAD choosing the steps (86 atoms): 2,431 s on 16 vCPUs (Intel Xeon).", "rev-vdW-DF2 relaxation of a slab in our DFT code (80 atoms): 41 s on 16 vCPUs (AMD EPYC).", "rev-vdW-DF2 single point on a slab in our DFT code, with a search for lower electronic states, 3 runs (80 to 86 atoms): 50 to 641 s each on 16 vCPUs (AMD EPYC, Intel Xeon).", "r²SCAN+rVV10 single point on a slab in our DFT code, with a search for lower electronic states, 2 runs (80 to 86 atoms): 185 to 270 s each on 16 vCPUs (AMD EPYC).", "optB88-vdW single point on a slab in our DFT code, with a search for lower electronic states, 2 runs (80 to 86 atoms): 68 to 234 s each on 16 vCPUs (AMD EPYC, Intel Xeon).", "RPBE single point on a slab in our DFT code, with a search for lower electronic states, 2 runs (80 to 86 atoms): 60 to 71 s each on 16 vCPUs (AMD EPYC).", "searches for saddles and their ends with a learned potential, and not DFT (86 atoms): 33 s on one shared H100.", "rev-vdW-DF2 force constants of an adsorbate by finite differences in our DFT code (86 atoms): 846 s on 16 vCPUs (AMD EPYC)."]}